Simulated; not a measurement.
{"formula": "Rb2MnU3O12", "space_group": "R-3m", "property": "relaxed structure and formation energy", "method": {"name": "r²SCAN+U (U = 1.7 eV on Mn and 1 eV on uranium)", "program": "dft", "known_error": "On oxides and halides of Ce and uranium in our tests, it missed measured formation enthalpies by 0.04 eV per atom on average."}, "notes": ["A learned potential took the relaxation's first steps, and DFT finished it. No distortion of lower symmetry was looked for, except any that an order of spins or orbitals brings, so the crystal may be unstable against one.", "The values with spin–orbit coupling rest on a further run, with no atom moved and the spins started along c. All the others leave it out.", "The hull is built from a list of measured and predicted phases of these elements, in the same method. Most of those were relaxed by a learned potential and then loosely by DFT, which in a few left the potential's cell as it was.", "The energies of the metals with a U, and of O₂, F₂ and Cl₂, each have a shift that is fitted to measured formation enthalpies.", "A label such as O1 counts that element's sites, in the structure's order.", "The formation energy is relative to bcc Rb, Mn's fitted energy, uranium's fitted energy and O₂'s fitted energy.", "Our list of phases has no other structure of this formula, so none was compared.", "Uranium has no stable isotope, so this crystal is radioactive.", "Its gap is called direct or indirect in the zone of the magnetic cell, which is twice as large as the crystal's primitive cell and folds its bands.", "The formation energy isn't corrected for spin–orbit coupling.", "In our tests on oxides, the gap in r²SCAN with a U missed measured ones by 0.5 eV on average, and was about as often too wide as too narrow.", "With spin–orbit coupling a gap in r²SCAN+U is usually too narrow, so it needn't be nearer the real one than the gap without.", "r²SCAN+U can choose the wrong magnetic order, or give one to a crystal that really has none."], "caution": "Some of these results are doubtful; see the notes after them.", "values": {"formation_energy_eV_per_atom": -2.802, "energy_above_hull_meV_per_atom": 45, "band_gap_eV": 1.99, "gap_is_direct": false, "least_direct_gap_eV": 2.13, "density_g_per_cm3": 6.08, "volume_Å3_per_atom": 17.18, "magnetic_order": "antiferromagnetic", "kind_of_order_is_decided_in_this_method": false, "net_moment_μB_per_formula_unit": 0.0, "band_gap_with_spin_orbit_eV": 1.62, "dimensions_of_bonding": 3, "is_polar": false, "nearest_neighbours_Å": {"Mn–O": 1.89, "U–O": 1.99, "Rb–O": 3.29}, "neighbours": {"Rb": "9 O (3 at 3.29, 3 at 3.39 and 3 at 3.43 Å) [9 more O at 4.00 Å]", "Mn": "6 O at 1.89 Å [MnO₆ octahedron]", "U": "6 O (2 at 1.99 and 4 at 2.12 Å) [UO₆ octahedron]", "O1": "1 Mn at 1.89 Å, 1 U at 1.99 Å and 1 Rb at 3.39 Å", "O2": "2 U at 2.12 Å (134° apart) and 2 Rb at 3.29 and 3.43 Å"}, "shortest_distances_of_other_pairs_Å": {"Mn–U": 3.69, "U–U": 3.91}, "lowest_mixture_of_other_formulas": [{"formula": "Rb4U5O17", "space_group": "Pbcn", "share_of_atoms": 0.722, "formation_energy_eV_per_atom": -3.034, "structure_is_from": "the Materials Project"}, {"formula": "MnO2", "space_group": "P4_2/mnm", "share_of_atoms": 0.167, "formation_energy_eV_per_atom": -1.836, "structure_is_from": "the Materials Project"}, {"formula": "UO3", "space_group": "I4/mmm", "share_of_atoms": 0.111, "formation_energy_eV_per_atom": -3.15, "structure_is_from": "our own calculations"}], "energy_above_that_mixture_meV_per_atom": 45}, "structure": {"cell": {"a": 7.826, "c": 17.489}, "sites": [["Rb", "6c", 0, 0, 0.3679], ["Mn", "3a", 0, 0, 0], ["U", "9d", 0.5, 0, 0.5], ["O", "18h", 0.1153, 0.8847, 0.9397], ["O", "18h", 0.128, 0.872, 0.1989]], "relaxed_in": "r²SCAN+U (U = 1.7 eV on Mn and 1 eV on uranium)", "before_relaxation": {"source": "a calculated one from the Alexandria database", "space_group": "R-3m", "cell": {"a": 7.878, "c": 17.769}, "sites": [["Rb", "6c", 0, 0, 0.3688], ["Mn", "3a", 0, 0, 0], ["U", "9d", 0.5, 0, 0.5], ["O", "18h", 0.1167, 0.8833, 0.9392], ["O", "18h", 0.1277, 0.8723, 0.1975]]}}, "notes_on_the_results": {"notes": ["Through its 6 O, Mn shares corners with 6 U. Through its 6 O, U shares corners with 2 Mn and 4 U (U–O–U 134°). That count leaves out Rb.", "The magnetic order is undecided, since the lowest states are too close to rank with confidence. The spins lie 7.4 Å or more apart and hardly couple, so they would be paramagnetic at all but the lowest temperatures.", "Occupations of the d and f shells' natural orbitals, out of 1 for each spin, with U = 1.7 eV on Mn and 1 eV on uranium: Mn, majority 0.99 × 3, 0.48 × 2 and minority 0.32 × 2, 0.12 × 3; U, 0.34, 0.26, 0.25, 0.16, 0.14, 0.12, 0.00 in both spins.", "Its band edges weren't searched for again with spin–orbit coupling, so its gap with that may be too wide."]}, "run_times": {"relaxation_and_ground_state": ["The learned potential PET-OMat, first guess at the structure, which DFT may not use (18 atoms): 11 s on 4 vCPUs (AMD EPYC).", "r²SCAN+U single point, 5 runs: from 22 s (18 atoms, 3×3×3 k-mesh, light settings) to 37 s (36 atoms, 16 k-points, spin-polarised, light settings) on 4 vCPUs (Intel Xeon), summing to 2.4 min.", "r²SCAN+U single point, 5 runs (spin-polarised): from 12 s (36 atoms, 16 k-points, light settings) to 2.9 min (36 atoms, 108 k-points) on 16 vCPUs, summing to 4.4 min.", "r²SCAN+U relaxation (18 atoms, 3×3×3 k-mesh, spin-polarised, 7 steps): 53 s on 16 vCPUs (Intel Xeon).", "r²SCAN+U single point with band energies, 3 runs (36 atoms, spin-polarised): from 25 s (15 k-points, bands at 13 k-points) to 3.2 min (108 k-points, bands at 33 k-points) on 16 vCPUs, summing to 6.2 min.", "r²SCAN+U+SOC single point with band energies (36 atoms, 15 k-points, bands at 13 k-points): 10 min on 16 vCPUs (Intel Xeon).", "Together these used 5.9 vCPU-hours."]}}